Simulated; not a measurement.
{"material": "amorphous Si₆₁P₂₅Al₁₄ oxide", "nominal_atomic_percent": {"Al": 4.58, "O": 67.27, "P": 8.18, "Si": 19.97}, "how_its_cells_were_made": "The learned potential PET-MAD-S 1.6 cooled 6 melts of about 100 atoms (starting temperature 4100 to 4500 K) at 90 to 99 K/ps, with its pressure corrected to DFT's, to 45% of their starting temperature, and then to 300 K in a few ps. VASP, in r²SCAN+rVV10 without spin, then relaxed each glass's atoms and volume at 0 K. Springs kept the hot anions from pairing. So fast a quench leaves more disorder than a real glass has, and the composition may really crystallise or unmix.", "cell": "Number 3 of 6. One cell's values scatter about the glass's.", "atoms_in_the_cell": {"Al": 4, "O": 66, "P": 8, "Si": 20}, "structure": {"method": "A learned potential's quench, last relaxed in r²SCAN+rVV10 by our DFT code.", "cubic_cell_side_angstrom": 11.525, "positions_angstrom": {"Al": [[11.48, 8.0, 1.39], [5.19, 4.76, 10.63], [1.32, 8.18, 6.11], [5.79, 0.15, 7.87]], "O": [[8.97, 5.23, 1.06], [10.16, 7.06, 2.07], [4.83, 10.59, 6.94], [2.03, 4.66, 2.15], [3.93, 1.06, 11.35], [9.65, 8.97, 4.09], [10.59, 3.66, 4.98], [11.47, 9.46, 2.29], [5.17, 5.5, 9.11], [3.29, 6.7, 8.27], [6.53, 4.91, 0.16], [10.26, 6.0, 9.91], [8.03, 2.79, 0.86], [2.19, 0.0, 3.24], [3.01, 2.47, 9.38], [0.09, 10.68, 4.62], [10.98, 1.9, 6.88], [1.2, 6.52, 6.94], [1.08, 7.06, 9.37], [4.36, 10.48, 4.38], [8.03, 10.89, 4.63], [8.09, 3.57, 6.49], [6.06, 2.77, 2.55], [5.19, 10.32, 11.13], [10.27, 4.0, 8.23], [6.03, 1.71, 7.02], [7.37, 1.79, 4.75], [4.72, 0.75, 9.09], [6.03, 4.67, 7.08], [7.11, 8.48, 5.05], [1.71, 3.54, 11.32], [2.44, 11.38, 5.84], [0.61, 8.1, 4.53], [8.58, 4.08, 10.25], [0.82, 1.64, 4.72], [8.56, 1.0, 6.79], [3.85, 5.28, 6.31], [4.39, 4.03, 3.93], [0.47, 2.44, 9.28], [3.77, 5.04, 0.06], [2.95, 8.82, 6.06], [4.37, 11.22, 1.83], [9.47, 1.6, 9.07], [9.39, 5.16, 3.51], [7.33, 11.33, 8.66], [4.25, 1.55, 3.7], [5.25, 2.94, 10.33], [5.62, 7.18, 6.95], [3.73, 2.96, 1.69], [9.05, 9.24, 6.6], [5.39, 6.43, 4.47], [9.78, 1.2, 4.42], [10.17, 8.24, 8.77], [6.25, 0.82, 0.72], [0.3, 5.43, 3.83], [10.01, 10.81, 8.3], [8.01, 0.86, 2.63], [7.66, 6.77, 2.67], [8.25, 5.52, 8.09], [0.25, 9.21, 7.02], [2.79, 6.18, 4.06], [10.94, 3.39, 2.48], [11.21, 8.14, 11.23], [1.74, 4.74, 8.77], [1.36, 7.12, 1.9], [7.68, 6.0, 5.76]], "P": [[4.29, 1.84, 9.99], [4.56, 2.87, 2.97], [8.95, 6.19, 2.31], [1.84, 6.25, 8.29], [8.35, 0.77, 4.14], [4.96, 11.48, 0.42], [10.74, 4.35, 3.56], [7.48, 4.95, 6.88]], "Si": [[10.32, 9.37, 7.63], [6.41, 7.11, 5.52], [3.78, 11.51, 3.31], [3.66, 10.25, 5.91], [10.93, 2.1, 5.29], [7.97, 4.29, 0.21], [11.26, 9.27, 3.85], [7.41, 2.05, 6.39], [9.36, 4.93, 9.16], [10.67, 2.44, 8.37], [2.78, 4.14, 0.87], [8.49, 9.31, 5.1], [7.08, 1.83, 1.66], [1.69, 3.38, 9.72], [11.04, 7.43, 9.85], [4.08, 5.52, 4.74], [1.37, 0.12, 4.65], [8.79, 0.33, 8.29], [1.6, 5.99, 2.97], [4.75, 5.92, 7.62]]}}, "density": {"method": "The volume that VASP's r²SCAN+rVV10 gave after the learned potential's quench.", "known_error": "It was 4% from the measured density (root mean square) in 45 oxide glasses and dense films.", "caution": "Some of these results are doubtful; see the notes after them.", "g_per_cm3": 2.14, "notes_on_the_results": {"caution": ["In this cell, 10% of the volume lies over 2.2 Å from any atom, where another cell of this glass has 3%. Such holes can put the density, the conductivity and the dielectric constants far under a dense film's."]}}, "thermal_conductivity": {"method": "Calculated by the harmonic theory of Allen and Feldman, in r²SCAN+rVV10 without spin, by our plane-wave PAW DFT code. That relaxed the cell's atoms again at its volume, to 0.003 eV/Å, and found its force constants by perturbation theory, at 500 eV and Γ. They were interpolated to 4×4×4 wavevectors, with the long-ranged forces of the Born charges. A mode's diffusivity sums its couplings to the others by the heat flux, and we gave that sum's delta function a Gaussian's standard deviation of 1.6 meV, which is four spacings of the lower half of the modes. The modes have Bose–Einstein statistics, and the structure is frozen at every temperature. Anharmonicity, the long free paths of sound waves, any electrons' heat and a film's interfaces are left out.", "known_error": "It usually reads low, and it failed its check on films. For about 55 bulk oxide glasses at room temperature, it gave a median 0.8 of the measured value, and 0.65 to 1.1 for eight in ten. About a quarter of those were measured as diffusivities, which we multiplied by our own heat capacities. For 19 oxide and nitride films the median was 0.8 too, but that range was 0.5 to 1.6, and it predicted the changes between one laboratory's films no better than assuming none. In–Zn and In–Ga–Zn oxides read 0.45 to 0.75, and no oxide of Hf or Zr could be checked. Other temperatures are nearly unchecked, and the cold values can be much lower still, as Si₃N₄'s was at 100 K.", "cautions": ["Some of these results are doubtful; see the notes after them."], "at_300_k_w_per_m_k": 0.769, "along_x_y_and_z_at_300_k_w_per_m_k": [0.872, 0.603, 0.832], "by_temperature_w_per_m_k": {"100 K": 0.387, "150 K": 0.534, "200 K": 0.637, "250 K": 0.712, "300 K": 0.769, "400 K": 0.848, "500 K": 0.899, "600 K": 0.933}, "notes_on_the_results": {"cautions": ["In this cell, some interpolated modes away from Γ are imaginary, and are left out."]}}, "dielectric_response": {"method": "Perturbation theory in r²SCAN+rVV10 by our DFT code, on a shifted 2×2×2 mesh, with the ions' part from the harmonic modes at Γ. One soft mode can dominate that part in a cell.", "known_error": "These weren't themselves checked against measurements. In 356 oxide cells both constants were a median 2% above those of a method in VASP, whose static constant erred by about 25% against measured oxides. That one was 1.6 to 1.8 times too high for five of nine films with much La or Zr, and only 0.4 to 0.6 of the four highest measured constants, those of Nb₂O₅, SrTa₂O₆, LaLuO₃ and a bismuth borate.", "electronic_dielectric_constant": 2.09, "static_dielectric_constant": 3.91, "mean_born_charges_e": {"Al": 2.68, "O": -1.55, "P": 3.42, "Si": 3.2}}, "run_times": ["r²SCAN+rVV10 relaxation, perturbation theory with a field and Allen–Feldman sums in our DFT code (98 atoms): 662 s on 16 vCPUs (AMD EPYC)."]}